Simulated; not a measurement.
{"formula": "SrLaCrSnO6", "space_group": "Pc", "property": "relaxed structure and formation energy", "method": {"name": "r²SCAN+U (U = 1 eV on Cr)", "program": "dft", "known_error": "On oxides and halides with a U in our tests, it missed measured formation enthalpies by 0.03 eV per atom and volumes by 1% on average. Its competing phases and elements may have used any of our builds. Put on one zero, their energies agreed within 0.13 meV per atom in nine of ten, but about one magnetic run in fifty ended in another state."}, "notes": ["A learned potential took the relaxation's first steps, and DFT finished it. No distortion of lower symmetry was looked for, except any that an order of spins or orbitals brings, so the crystal may be unstable against one.", "The values with spin–orbit coupling rest on a further run, with no atom moved and the spins started along c. All the others leave it out.", "The hull is built from a list of measured and predicted phases of these elements, in the same method. Most of those were relaxed by a learned potential and then loosely by DFT, which in a few left the potential's cell as it was.", "The energies of the metals with a U, and of O₂, F₂ and Cl₂, each have a shift that is fitted to measured formation enthalpies.", "A label such as O1 counts that element's sites, in the structure's order.", "In our tests on oxides, the gap in r²SCAN with a U missed measured ones by 0.5 eV on average, and was about as often too wide as too narrow.", "r²SCAN+U can choose the wrong magnetic order, or give one to a crystal that really has none."], "structure": {"cell": {"a": 5.622, "b": 5.633, "c": 9.716, "beta": 125.2}, "sites": [["Sr", "2a", 0, 0.2256, 0], ["La", "2a", 0.4856, 0.2831, 0.4989], ["Cr", "2a", 0.2449, 0.2493, 0.7498], ["Sn", "2a", 0.7446, 0.247, 0.2495], ["O", "2a", 0.0094, 0.4717, 0.7866], ["O", "2a", 0.0749, 0.0323, 0.2899], ["O", "2a", 0.4284, 0.4767, 0.2126], ["O", "2a", 0.4876, 0.0399, 0.7095], ["O", "2a", 0.5558, 0.2685, 0.9959], ["O", "2a", 0.9186, 0.2393, 0.5029]], "relaxed_in": "r²SCAN+U (U = 1 eV on Cr)", "before_relaxation": {"source": "a guess, made by putting other elements into a known structure and scaling its cell", "space_group": "Pc", "cell": {"a": 5.672, "b": 5.725, "c": 9.824, "beta": 125.1}, "sites": [["Sr", "2a", 0, 0.2221, 0], ["La", "2a", 0.4818, 0.2918, 0.4993], ["Cr", "2a", 0.2436, 0.2478, 0.7501], ["Sn", "2a", 0.7435, 0.246, 0.2498], ["O", "2a", 0.0091, 0.4702, 0.7903], ["O", "2a", 0.0841, 0.0386, 0.2951], ["O", "2a", 0.4219, 0.4742, 0.2085], ["O", "2a", 0.488, 0.0448, 0.7044], ["O", "2a", 0.5608, 0.2751, 0.9965], ["O", "2a", 0.906, 0.2337, 0.5022]]}}, "values": {"formation_energy_eV_per_atom": -2.855, "energy_above_hull_meV_per_atom": 30, "band_gap_eV": 2.44, "gap_is_direct": false, "least_direct_gap_eV": 2.45, "density_g_per_cm3": 6.51, "volume_Å3_per_atom": 12.57, "magnetic_order": "ferromagnetic", "kind_of_order_is_decided_in_this_method": true, "net_moment_μB_per_formula_unit": 3.0, "formation_energy_with_spin_orbit_eV_per_atom": -2.853, "band_gap_with_spin_orbit_eV": 2.44, "dimensions_of_bonding": 3, "is_polar": true, "nearest_neighbours_Å": {"Cr–O": 1.99, "Sn–O": 2.05, "La–O": 2.42, "Sr–O": 2.49}, "neighbours": {"Sr": "9 O at 2.49 to 3.05 Å [2 more O at 3.16 to 3.24 Å]", "La": "10 O at 2.42 to 3.22 Å [2 more O at 3.35 to 3.37 Å]", "Cr": "6 O (1 at 1.99, 3 at 2.00 and 2 at 2.01 Å) [CrO₆ octahedron]", "Sn": "6 O (2 at 2.05 and 4 at 2.06 Å) [SnO₆ octahedron, angles 86 to 93°]", "O1 and O3": "1 Cr at 2.00 Å, 1 Sn at 2.06 Å (Cr–O–Sn 160°), 1 Sr at 2.52 Å and 2 La at 2.64 to 2.85 Å", "O2 and O4": "1 Cr at 2.00 to 2.01 Å, 1 Sn at 2.05 to 2.06 Å (Cr–O–Sn 155 to 156°), 1 La at 2.46 Å and 2 Sr at 2.73 to 2.83 Å", "O5": "1 Cr at 1.99 Å, 1 Sn at 2.05 Å (Cr–O–Sn 158°), 1 Sr at 2.49 Å and 2 La at 2.56 and 3.13 Å", "O6": "1 Cr at 2.01 Å, 1 Sn at 2.06 Å (Cr–O–Sn 155°), 1 La at 2.42 Å and 2 Sr at 2.66 and 3.05 Å"}, "shortest_distances_of_other_pairs_Å": {"La–Cr": 3.29, "La–Sn": 3.31, "Sr–Sn": 3.32, "Sr–Cr": 3.33, "Sr–La": 3.89, "Cr–Sn": 3.96}, "lowest_mixture_of_other_formulas": [{"formula": "LaCrO3", "space_group": "Pnma", "share_of_atoms": 0.5, "formation_energy_eV_per_atom": -3.199, "structure_is_from": "the Materials Project"}, {"formula": "SrSnO3", "space_group": "Pnma", "share_of_atoms": 0.5, "formation_energy_eV_per_atom": -2.571, "structure_is_from": "the Materials Project"}], "energy_above_that_mixture_meV_per_atom": 30}, "notes_on_the_results": {"notes": ["Through its 9 O, Sr shares faces with 2 La, 1 Cr and 1 Sn, edges with 4 La, 3 Cr and 3 Sn, and corners with 6 Sr. Through its 10 O, La shares faces with 2 Sr, 2 Cr and 2 Sn, edges with 4 Sr, 2 Cr and 2 Sn, and corners with 8 La. Through its 6 O, Cr shares faces with 1 Sr and 2 La, edges with 3 Sr and 2 La, and corners with 6 Sn. Through its 6 O, Sn shares faces with 1 Sr and 2 La, edges with 3 Sr and 2 La, and corners with 6 Cr.", "The formation energy is relative to fcc Sr (ferromagnetic in r²SCAN, unlike the real metal; the moments lower that metal by about 8 meV per Sr atom), double hcp La, Cr's fitted energy, grey Sn and O₂'s fitted energy.", "Another structure of this formula, one from the Materials Project in space group F-43m, lies 54 meV per atom above the crystal.", "The gap depends on the magnetic order: on the k-points of the final runs in r²SCAN+U, an order with opposed spins at +0.7 meV per Cr has a gap about 0.3 eV wider than the given order's.", "Occupations of the d shells' natural orbitals, out of 1 for each spin, with U = 1 eV on Cr: Cr, majority 0.98 × 3, 0.29 × 2 and minority 0.23 × 2, 0.10 × 2, 0.09.", "The band gap is indirect, from the zone-boundary point k = (0.5, 0.5, −0.5) to Γ. Both edges of the gap belong to the majority spin. The least direct gap within one spin lies at the zone-boundary point k = (0.5, 0.5, −0.5). Here k is in the reciprocal axes of the conventional cell."]}, "run_times": {"relaxation_and_ground_state": ["The learned potential PET-OMat, first guess at the structure, which DFT may not use (20 atoms): 9 s on 4 vCPUs (AMD EPYC).", "r²SCAN+U single point, 4 runs (20 atoms): from 28 s (36 k-points, light settings) to 45 s (36 k-points, spin-polarised) on 4 vCPUs (AMD EPYC), summing to 2.4 min.", "r²SCAN+U single point, 15 runs (spin-polarised): from 12 s (20 atoms, 36 k-points, light settings) to 88 s (40 atoms, 80 k-points) on 16 vCPUs (AMD EPYC), summing to 7.2 min.", "r²SCAN+U relaxation (20 atoms, 36 k-points, spin-polarised, 5 steps): 30 s on 16 vCPUs (AMD EPYC).", "r²SCAN+U single point with band energies, 3 runs (20 atoms, 160 k-points, spin-polarised): from 33 s (bands at 16 k-points) to 53 s (bands at 93 k-points) on 16 vCPUs (AMD EPYC), summing to 2.0 min.", "r²SCAN+U single point with band energies (20 atoms, 24 k-points, bands at 12 k-points, spin-polarised): 46 s on 4 vCPUs (AMD EPYC).", "r²SCAN+U+SOC single point with band energies (20 atoms, 24 k-points, bands at 12 k-points): 87 s on 16 vCPUs (AMD EPYC).", "Together these used 3.2 vCPU-hours."]}}